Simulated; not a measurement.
{"formula": "PrPdHg", "space_group": "P-62m", "property": "relaxed structure and formation energy", "method": {"name": "r²SCAN", "program": "our DFT code", "known_error": "On compounds of trivalent lanthanides with 4f in the core in our tests, it missed measured volumes by 1.5% and five formation enthalpies by 0.1 eV per atom on average. Its competing phases and elements may have used one too. Put on one zero, their energies agreed within 0.13 meV per atom in nine of ten, but about one magnetic run in fifty ended in another state."}, "notes": ["A learned potential took the relaxation's first steps, and DFT finished it. No distortion of lower symmetry was looked for, except any that an order of spins or orbitals brings, so the crystal may be unstable against one.", "The values with spin–orbit coupling rest on a further run, with no atom moved. All the others leave it out. In our tests on six compounds, our DFT code and VASP differed by 0.01 eV per atom on average in the coupling's effect on the formation energy. The coupling's change in the states at the Fermi level is from a coarse mesh of k-points, which in our tests left it up to 0.06 per eV per atom off.", "The hull is built from a list of measured and predicted phases of these elements, in the same method. Most of those were relaxed by a learned potential and then loosely by DFT, which in a few left the potential's cell as it was.", "The states at the Fermi level are averaged over about 0.1 eV.", "A label such as Pd1 counts that element's sites, in the structure's order.", "Our list of phases has no other structure of this formula, so none was compared.", "Pr is calculated as trivalent, with its 4f electrons held in the core, so their moment and levels are left out. Its PAW file is pslibrary's, regenerated with an added f projector that was set by agreement with VASP.", "Holding 4f in the core leaves false steps in formation energy from one lanthanide to the next. The energy above the hull mostly cancels these steps. A frozen 4f shell overstates the lanthanides' contraction. In our r²SCAN tests against measured cells, insulators' volumes were typically 2% too large with Pr or Nd and 1 to 2% too small with Dy to Tm, against 0.5% too large with Y, La or Lu.", "Its values with spin–orbit coupling are our DFT code's without it, plus the changes that VASP finds in r²SCAN, since our DFT code can't add it with our PAW files that hold 4f electrons in the core."], "structure": {"cell": {"a": 7.792, "c": 3.964}, "sites": [["Pr", "3f", 0.3997, 0, 0], ["Pd", "1a", 0, 0, 0], ["Pd", "2d", "1/3", "2/3", 0.5], ["Hg", "3g", 0.7377, 0, 0.5]], "relaxed_in": "r²SCAN", "before_relaxation": {"source": "a calculated one from the Materials Project", "space_group": "P-62m", "cell": {"a": 7.812, "c": 3.959}, "sites": [["Pr", "3f", 0.3987, 0, 0], ["Pd", "1a", 0, 0, 0], ["Pd", "2d", "1/3", "2/3", 0.5], ["Hg", "3g", 0.7364, 0, 0.5]]}}, "values": {"formation_energy_eV_per_atom": -0.75, "energy_above_hull_meV_per_atom": 0, "band_gap_eV": 0.0, "states_at_fermi_level_per_eV_per_atom": 0.67, "unenhanced_sommerfeld_coefficient_mJ_per_K2_per_mol_of_atoms": 1.59, "density_g_per_cm3": 10.71, "volume_Å3_per_atom": 23.16, "magnetic_order_without_4f_moments": "none", "formation_energy_with_spin_orbit_eV_per_atom": -0.763, "band_gap_with_spin_orbit_eV": 0.0, "states_at_fermi_level_with_spin_orbit_per_eV_per_atom": 0.66, "dimensions_of_bonding": 3, "is_polar": false, "nearest_neighbours_Å": {"Pd–Hg": 2.85, "Pr–Pd": 3.1}, "neighbours": {"Pr": "5 Pd (4 at 3.10 and 1 at 3.11 Å) and 6 Hg (2 at 3.30 and 4 at 3.38 Å)", "Pd1": "6 Hg at 2.85 Å and 3 Pr at 3.11 Å", "Pd2": "3 Hg at 2.91 Å and 6 Pr at 3.10 Å", "Hg": "4 Pd (2 at 2.85 and 2 at 2.91 Å) and 6 Pr (2 at 3.30 and 4 at 3.38 Å)"}, "shortest_distances_of_other_pairs_Å": {"Hg–Hg": 3.54, "Pr–Pr": 3.96, "Pd–Pd": 3.96}, "lowest_mixture_of_other_formulas": [{"formula": "Pr2Pd2Hg", "space_group": "P4/mbm", "share_of_atoms": 0.556, "formation_energy_eV_per_atom": -0.794, "structure_is_by_analogy": true}, {"formula": "PrPdHg2", "space_group": "Cmcm", "share_of_atoms": 0.444, "formation_energy_eV_per_atom": -0.615, "structure_is_from": "OQMD"}], "energy_above_that_mixture_meV_per_atom": -35}, "notes_on_the_results": {"notes": ["The formation energy is relative to double hcp Pr, fcc Pd (ferromagnetic in r²SCAN, unlike the real metal; the moments lower it by about 10 meV per atom) and solid Hg.", "The relaxed crystal is itself among the listed phases, one from the Materials Project, and the Materials Project or the COD lists a sample in its space group.", "No lower state came from starting with parallel or opposed spins."]}, "run_times": {"relaxation_and_ground_state": ["The learned potential PET-OMat, first guess at the structure, which DFT may not use (9 atoms): 10 s on 4 vCPUs (AMD EPYC).", "Our DFT code, r²SCAN single point, 13 runs (9 atoms): from 15 s (250 k-points, light settings) to 33 s (225 k-points, spin-polarised, light settings) on 4 vCPUs (AMD EPYC), summing to 4.9 min.", "Our DFT code, r²SCAN single point, 6 runs (18 atoms, spin-polarised, light settings): from 15 s (5×5×5 k-mesh) to 44 s (162 k-points) on 16 vCPUs (AMD EPYC), summing to 2.8 min.", "Our DFT code, r²SCAN relaxation (9 atoms, 250 k-points, 4 steps): 40 s on 4 vCPUs (AMD EPYC).", "Our DFT code, r²SCAN single point with band energies (9 atoms, 250 k-points, bands at 128 k-points): 21 s on 16 vCPUs (AMD EPYC)."]}}